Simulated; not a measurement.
{"formula": "NbMoPt14", "space_group": "P4/mmm", "property": "optical response and colour of a metal", "method": {"name": "r²SCAN", "program": "dft", "known_error": "In our tests on 21 metals, its reflectance near 633 nm missed the measured one by 4 percentage points in the median, but by 19 to 28 in copper, TiN and AuAl₂, and in an earlier test by 38 in VN."}, "notes": ["The spectrum is that of independent particles, without local fields or spin–orbit coupling. The free electrons' damping isn't calculated, but taken as 0.1 eV. The transitions between bands are smeared by 0.1 eV, and their lifetimes, which would smooth peaks and dips, are left out.", "A reflectance is a flat surface's at normal incidence, and the colour is that of its mirror reflection in daylight. They and ε are means over polarisations. The film is free-standing and has that mean ε, and the sunlight is AM1.5G. The sphere is far smaller than the wavelength, and a value for a range is a mean over photon energy.", "The lowest plasmon is taken as the first energy at which ε₁ rises through zero with an ε₂ under 2, or under 5 if that zero is sharp."], "structure": {"cell": {"a": 5.567, "c": 7.932}, "sites": [["Nb", "1a", 0, 0, 0], ["Mo", "1c", 0.5, 0.5, 0], ["Pt", "1b", 0, 0, 0.5], ["Pt", "1d", 0.5, 0.5, 0.5], ["Pt", "2e", 0, 0.5, 0.5], ["Pt", "2f", 0, 0.5, 0], ["Pt", "8r", 0.2511, 0.2511, 0.2417]], "relaxed_in": "r²SCAN", "starting_structure": "a calculated one from the Alexandria database"}, "values": {"unscreened_plasma_energy_of_free_electrons_eV": 4.53, "least_unscreened_plasma_energy_over_polarisations_eV": 2.92, "polarisation_of_plasmon_and_onset": "across c", "lowest_plasmon_eV": null, "interband_onset_eV": null, "reflectance_percent": {"450 nm": 68, "550 nm": 70, "633 nm": 72, "650 nm": 72}, "permittivity_at_633_nm": {"ε1": -17, "ε2": 36}, "interband_ε2": {"0.5 eV": 105, "0.75 eV": 91, "1 eV": 90, "1.25 eV": 71, "1.5 eV": 57, "2 eV": 35, "3 eV": 18, "5 eV": 6.1}, "plasmonic_quality_−ε1/ε2_at_633_nm": 0.48, "colour_CIELAB": {"L*": 87, "a*": 0, "b*": 2, "C*": 2}, "sunlight_absorbed_by_an_opaque_piece_percent": 28, "daylight_through_a_10_nm_film_percent": 12, "width_of_hyperbolic_range_eV": 0.0, "absorption_of_a_small_sphere_in_water_um2_per_um3": {"400 to 700 nm": 9.3, "700 to 1350 nm": 2.2}, "mean_interband_ε2_from_800_to_2500_nm": 82}, "ground_state": {"method": "r²SCAN", "program": "dft", "energy_above_hull_meV_per_atom": 38, "magnetic_order": "none"}, "notes_on_the_results": {"notes": ["The free electrons' plasma energy is 4.53 eV (5.2 across c and 2.9 along c). The plasmon is given for light polarised across c, where the crystal conducts best. That polarisation's ε₁ first rises through zero at 6.95 eV, but with an ε₂ of 4.0 that is too damped to count as a plasmon. With such a loss a zero counts only if its width is under a fifth of its energy, and this one's width is 3.66 eV. That polarisation has no plasmon up to 24 eV.", "For light polarised across c, the ε₂ of the transitions between bands is already over 1 at 0.3 eV, the lowest energy that is looked at, so no onset is given.", "At 633 nm, depending on the polarisation, it reflects 71% across c and 73% along c, a contrast of 2 points.", "The absorption of a small sphere of it in water has no strong, clear peak between 0.5 and 5 eV, but rises to 84 μm² per μm³ by 5 eV. The sphere's plasmon needs ε₁ near −3.5 and a small ε₂.", "From 0.3 eV, the lowest energy that is looked at, to 1.25 eV, ε₁ is negative for one polarisation and positive for another, and that is the widest of several such stretches. But to count as hyperbolic it has to be larger in size than ε₂ in both, and no such range is 0.05 eV wide. Within that stretch it comes nearest at 0.44 eV, where ε is −85 + 152i across c and 53 + 94i along c."]}, "run_times": {"this_property": ["r²SCAN single point with independent-particle optics (16 atoms, 256 k-points, 298 bands, k·p interpolation between the k-points): 9.7 min on 4 vCPUs (Intel Xeon)."]}}